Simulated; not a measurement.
{"formula": "Zr8C2N3", "space_group": "C2/m", "property": "orbital make-up of the electronic states", "method": {"name": "r²SCAN, with Löwdin's projections of the states", "program": "our DFT code", "known_error": "In our tests on 61 crystals, our DFT code and VASP agreed within 0.05 eV on a centre and 1 point on a share nine times in ten, but another choice of orbitals often changes a share by 10 to 60% of itself, and typically moves a centre by 0.1 eV, or by 0.3 for an early metal's d and 0.7 for a metal's p."}, "notes": ["Our DFT code projects the states on free atoms' orbitals, made orthogonal by Löwdin's method, and our own script averages over energy, so counts and shares are approximate.", "A shell's centre is the mean energy of the middle 80% of its filled states, over all its element's atoms, and its marks are the means around their 10% and 90% points. Its count includes its share of the bonds, so a formally empty shell has one too.", "What a shell has below the lowest energy that is counted, as in the 2s bands of N, O and F, is left out, so its count can be short.", "Energies are from the Fermi level, and states are counted down to −12 eV. A shell may have gaps between its marks, so its centre is a mean and needn't be a level. Weight in a distant band can pull a mark far out, and the centre too.", "Densities of states are of both spins, and are converged to about 5%, except beside narrow peaks and in dips. Those at the Fermi level are averaged over about 0.1 eV, so beside a steep edge they take in its tail.", "The rest of the states lies in shells that aren't named, such as most elements' outer s, or in no orbital, as between the atoms. Most metals' empty p shells aren't projected on, so their neighbours' counts and shares take in part of that weight."], "values": {"filled_shells": {"Zr 4d": {"electrons_per_atom": 2.8, "centre_eV": -2.41, "lower_mark_eV": -5.9, "upper_mark_eV": -0.4}, "C 2p": {"electrons_per_atom": 3.3, "centre_eV": -3.04, "lower_mark_eV": -4.5, "upper_mark_eV": -1.9}, "N 2p": {"electrons_per_atom": 4.1, "centre_eV": -4.81, "lower_mark_eV": -5.7, "upper_mark_eV": -3.0}}, "states_at_the_fermi_level_per_eV_per_atom": 0.48, "mean_states_per_eV_per_atom_in_ranges_from_the_fermi_level": {"−1.5 to 0 eV": 0.59, "−0.3 to 0 eV": 0.47, "0 to 0.3 eV": 0.47, "0 to 1.5 eV": 0.43}, "shares_at_the_fermi_level_percent": {"Zr 4d": 81, "C 2p": 5, "N 2p": 4, "the rest": 10}, "states_at_the_fermi_level_per_eV_per_atom_of_its_element": {"Zr 4d": 0.63, "C 2p": 0.15, "N 2p": 0.09}}, "structure": {"cell": {"a": 10.746, "b": 6.576, "c": 5.634, "beta": 91.41}, "sites": [["Zr", "4i", 0.1145, 0, 0.6781], ["Zr", "4i", 0.3803, 0, 0.3384], ["Zr", "8j", 0.1292, 0.2438, 0.1666], ["C", "4i", 0.2595, 0, 1.0009], ["N", "2a", 0, 0, 0], ["N", "4h", 0, 0.2491, 0.5]], "relaxed_in": "r²SCAN", "starting_structure": "a calculated one from the Alexandria database"}, "ground_state": {"method": "r²SCAN", "program": "our DFT code", "energy_above_hull_meV_per_atom": 97, "magnetic_order": "none"}, "notes_on_the_results": {"notes": ["Within 1.5 eV of the Fermi level the density of states, per eV and atom and averaged over about 0.1 eV, is highest (0.85) at −0.95 eV. It stays above half of that from −1.38 to +0.33 eV. Within 1.5 eV of the Fermi level it is lowest (0.39) at +0.50 eV."]}, "run_times": {"this_property": ["Our DFT code, r²SCAN single point with density of states (13 atoms, 7×7×7 k-mesh, 12×12×12 k-mesh for the density of states): 47 s on 16 vCPUs (AMD EPYC)."]}}